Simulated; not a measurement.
{"formula": "YNi", "space_group": "Pnma", "property": "electric field gradients and quadrupole couplings", "method": {"name": "r²SCAN", "program": "our DFT code", "known_error": "In our tests on 74 crystals, 83 quadrupole couplings of various elements lay typically 10% from the measured ones, and within 25% four times in five, though small ones can be far off."}, "notes": ["The gradients are for atoms at rest. Vzz is the tensor's principal value of largest size. A coupling is the size of eQVzz/h, for the isotope's tabulated quadrupole moment Q (Stone, IAEA, INDC(NDS)-0833, 2021).", "The gradient at Ni is less sure than the known error says. In our repeats of gradients over 0.3 × 10²¹ V/m² that passed our other checks, our DFT code's and VASP's sizes differed by over a quarter at 17 of 48 sites of Ni and 12 of 44 of Ir, against 4% of all others."], "caution": "Some of these results are doubtful; see the notes after them.", "values": {"sites": {"Y": {"Vzz_1e21_V_per_m2": -5.06, "asymmetry": 0.59}, "Ni": {"Vzz_1e21_V_per_m2": 3.0, "asymmetry": 0.58, "Vzz_axis": "at 86° to its shortest bond (to Ni)", "isotope": "61Ni", "quadrupole_coupling_size_MHz": 11.7, "highest_NQR_line_MHz": 6.19}}}, "structure": {"cell": {"a": 7.187, "b": 4.074, "c": 5.488}, "sites": [["Y", "4c", 0.1803, 0.25, 0.1321], ["Ni", "4c", 0.0348, 0.25, 0.6183]], "relaxed_in": "r²SCAN", "starting_structure": "a measured one from the Crystallography Open Database"}, "ground_state": {"method": "r²SCAN", "program": "our DFT code", "energy_above_hull_meV_per_atom": 0, "magnetic_order": "none"}, "notes_on_the_results": {"notes": ["By Löwdin's projections, Ni's d orbitals hold 8.91 electrons, and dxy + dx²−y² − (dxz + dyz)/2 − dz² is −0.03, with z along the axis of Vzz. These counts move charge from anions to cations, so they compare only between sites with like neighbours, and to about 0.03 electron. A positive imbalance makes Vzz more positive, but uneven p orbitals, which aren't counted, often outweigh it.", "At Y, a coarser mesh of k-points may change the gradient by up to a quarter, or by 0.04 × 10²¹ V/m² where it is small."]}, "run_times": {"this_property": ["Our DFT code, r²SCAN single point with electric field gradients, 2 runs (8 atoms): 7 s (1,176 k-points) and 27 s (2,464 k-points) on 16 vCPUs.", "Our DFT code, r²SCAN single point (8 atoms, 540 k-points): 31 s on 4 vCPUs (AMD EPYC).", "Together these used 11 vCPU-minutes."]}}